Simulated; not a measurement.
{"formula": "ScZr3Al8", "space_group": "P3m1", "property": "relaxed structure and formation energy", "method": {"name": "r²SCAN", "program": "dft", "known_error": "On alloys and other crystals with few anions or none in our tests, it missed measured formation enthalpies by 0.05 eV per atom and volumes by 1.5% on average. Its competing phases and elements may have used any of our builds. Put on one zero, their energies agreed within 0.13 meV per atom in nine of ten, but about one magnetic run in fifty ended in another state."}, "notes": ["A learned potential took the relaxation's first steps, and DFT finished it. No distortion of lower symmetry was looked for, except any that an order of spins or orbitals brings, so the crystal may be unstable against one.", "The hull is built from a list of measured and predicted phases of these elements, in the same method. Most of those were relaxed by a learned potential and then loosely by DFT, which in a few left the potential's cell as it was.", "In our tests the cohesive energies of 22 transition metals missed by 0.4 eV per atom on average, and a compound carries its elements' errors in proportion.", "The states at the Fermi level are averaged over about 0.1 eV.", "A label such as Zr1 counts that element's sites, in the structure's order.", "The formation energy is relative to hcp Sc (ferromagnetic in r²SCAN, unlike the real metal; the moments lower that metal by about 40 meV per Sc atom), ω-Zr (lower in r²SCAN than its usual form) and fcc Al."], "values": {"formation_energy_eV_per_atom": -0.582, "energy_above_hull_meV_per_atom": 6, "cohesive_energy_eV_per_atom": 4.73, "band_gap_eV": 0.0, "states_at_fermi_level_per_eV_per_atom": 0.45, "unenhanced_sommerfeld_coefficient_mJ_per_K2_per_mol_of_atoms": 1.06, "density_g_per_cm3": 4.19, "volume_Å3_per_atom": 17.65, "magnetic_order": "none", "dimensions_of_bonding": 3, "is_polar": true, "nearest_neighbours_Å": {"Al–Al": 2.58, "Zr–Al": 3.09, "Sc–Al": 3.1}, "neighbours": {"Sc": "12 Al (6 at 3.10, 3 at 3.11 and 3 at 3.15 Å) and 4 Zr (1 at 3.22 and 3 at 3.27 Å)", "Zr1": "12 Al (6 at 3.09, 3 at 3.11 and 3 at 3.13 Å), 1 Sc at 3.22 Å and 3 Zr at 3.26 Å", "Zr2": "12 Al (6 at 3.09, 3 at 3.11 and 3 at 3.13 Å) and 4 Zr (1 at 3.21 and 3 at 3.26 Å)", "Zr3": "12 Al (6 at 3.09, 3 at 3.11 and 3 at 3.16 Å), 1 Zr at 3.21 Å and 3 Sc at 3.27 Å", "Al1": "6 Al at 2.68 Å and 6 Zr at 3.11 Å [icosahedron]", "Al2": "6 Al at 2.70 Å, 3 Sc at 3.11 Å and 3 Zr at 3.11 Å [icosahedron]", "Al3": "6 Al at 2.58 to 2.71 Å, 4 Zr (2 at 3.09, 1 at 3.13 and 1 at 3.16 Å) and 2 Sc at 3.10 Å [icosahedron]", "Al4": "6 Al (2 at 2.58, 1 at 2.68 and 3 at 2.70 Å), 5 Zr (4 at 3.09 and 1 at 3.13 Å) and 1 Sc at 3.15 Å [icosahedron]"}, "lowest_mixture_of_other_formulas": [{"formula": "ZrAl2", "space_group": "P6_3/mmc", "share_of_atoms": 0.667, "formation_energy_eV_per_atom": -0.607, "structure_is_from": "the Materials Project"}, {"formula": "Sc3ZrAl8", "space_group": "R3m", "share_of_atoms": 0.333, "formation_energy_eV_per_atom": -0.55, "structure_is_from": "Alexandria"}], "energy_above_that_mixture_meV_per_atom": 6}, "structure": {"cell": {"a": 5.288, "c": 8.747}, "sites": [["Sc", "1a", 0, 0, 0], ["Zr", "1a", 0, 0, 0.3685], ["Zr", "1b", "1/3", "2/3", 0.4991], ["Zr", "1b", "1/3", "2/3", 0.8664], ["Al", "1c", "2/3", "1/3", 0.4333], ["Al", "1c", "2/3", "1/3", 0.9339], ["Al", "3d", 0.4958, 0.5042, 0.1849], ["Al", "3d", 0.8372, 0.1628, 0.6825]], "relaxed_in": "r²SCAN", "before_relaxation": {"source": "a calculated one from the Alexandria database", "space_group": "P3m1", "cell": {"a": 5.311, "c": 8.756}, "sites": [["Sc", "1a", 0, 0, 0], ["Zr", "1a", 0, 0, 0.3684], ["Zr", "1b", "1/3", "2/3", 0.4993], ["Zr", "1b", "1/3", "2/3", 0.8666], ["Al", "1c", "2/3", "1/3", 0.4334], ["Al", "1c", "2/3", "1/3", 0.9342], ["Al", "3d", 0.4955, 0.5045, 0.1847], ["Al", "3d", 0.8375, 0.1625, 0.6828]]}}, "notes_on_the_results": {"notes": ["Another structure of this formula, one from Alexandria in space group R3m, lies 3 meV per atom below the crystal, which counts as a tie, and has nearly the same volume.", "No lower state came from starting with parallel or opposed spins."]}, "run_times": {"relaxation_and_ground_state": ["The learned potential PET-MAD, first guess at the structure, which DFT may not use (12 atoms): 14 s on 4 vCPUs (AMD EPYC).", "r²SCAN single point, 8 runs (12 atoms): from 10 s (196 k-points, light settings) to 29 s (196 k-points, spin-polarised, light settings) on 4 vCPUs (AMD EPYC), summing to 2.5 min.", "r²SCAN single point, 4 runs (24 atoms, spin-polarised, light settings): from 18 s (98 k-points) to 26 s (96 k-points) on 16 vCPUs (AMD EPYC), summing to 87 s.", "r²SCAN relaxation (12 atoms, 240 k-points, 6 steps): 8 s on 16 vCPUs (AMD EPYC).", "r²SCAN single point with band energies (12 atoms, 288 k-points, bands at 141 k-points): 14 s on 16 vCPUs (AMD EPYC).", "Together these used 40 vCPU-minutes."]}}